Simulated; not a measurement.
{"formula": "La6Cu5Al", "space_group": "Cmmm", "property": "optical response and colour of a metal", "method": {"name": "r²SCAN", "program": "dft", "known_error": "In our tests on 21 metals, its reflectance near 633 nm missed the measured one by 4 percentage points in the median, but by 19 to 28 in copper, TiN and AuAl₂, and in an earlier test by 38 in VN."}, "notes": ["The spectrum is that of independent particles, without local fields or spin–orbit coupling. The free electrons' damping isn't calculated, but taken as 0.1 eV. The transitions between bands are smeared by 0.1 eV, and their lifetimes, which would smooth peaks and dips, are left out.", "A reflectance is a flat surface's at normal incidence, and the colour is that of its mirror reflection in daylight. They and ε are means over polarisations. The film is free-standing and has that mean ε, and the sunlight is AM1.5G. The sphere is far smaller than the wavelength, and a value for a range is a mean over photon energy.", "r²SCAN puts the filled d bands of Cu too high, so any transitions from them begin too low, in a true metal by some tenths of an eV. r²SCAN misplaces the f levels of La, so the transitions from or to them are unreliable.", "The lowest plasmon is taken as the first energy at which ε₁ rises through zero with an ε₂ under 2, or under 5 if that zero is sharp. The strongest peak of energy loss can lie far higher. Over 8 eV ε₁ often grazes zero, so the plasmon can be many eV wide, and another zero could have counted. Its energy hasn't been tested against measurement."], "structure": {"cell": {"a": 5.089, "b": 15.623, "c": 7.455}, "sites": [["La", "4k", 0, 0, 0.2309], ["La", "8n", 0, 0.3275, 0.2531], ["Cu", "2b", 0.5, 0, 0], ["Cu", "4i", 0, 0.1678, 0], ["Cu", "4j", 0, 0.1444, 0.5], ["Al", "2c", 0.5, 0, 0.5]], "relaxed_in": "r²SCAN", "starting_structure": "a calculated one from the Alexandria database"}, "values": {"unscreened_plasma_energy_of_free_electrons_eV": 3.58, "least_unscreened_plasma_energy_over_polarisations_eV": 3.52, "polarisation_of_plasmon_and_onset": "none, as they are those of the mean ε", "lowest_plasmon_eV": 11.36, "interband_onset_eV": null, "reflectance_percent": {"450 nm": 54, "550 nm": 55, "633 nm": 56, "650 nm": 56}, "permittivity_at_633_nm": {"ε1": -3.5, "ε2": 18}, "interband_ε2": {"0.5 eV": 76, "0.75 eV": 43, "1 eV": 29, "1.25 eV": 23, "1.5 eV": 22, "2 eV": 17, "3 eV": 8.8, "5 eV": 7.3}, "plasmonic_quality_−ε1/ε2_at_633_nm": 0.2, "colour_CIELAB": {"L*": 79, "a*": -1, "b*": 1, "C*": 2}, "sunlight_absorbed_by_an_opaque_piece_percent": 40, "daylight_through_a_10_nm_film_percent": 27, "width_of_hyperbolic_range_eV": 0.0, "absorption_of_a_small_sphere_in_water_um2_per_um3": {"400 to 700 nm": 20, "700 to 1350 nm": 6.1}, "mean_interband_ε2_from_800_to_2500_nm": 35}, "ground_state": {"method": "r²SCAN", "program": "dft", "energy_above_hull_meV_per_atom": 61, "magnetic_order": "none"}, "notes_on_the_results": {"notes": ["The free electrons' plasma energy is 3.58 eV (3.6 along a, 3.5 along b and 3.7 along c). With the transitions between bands, the lowest plasmon lies at 11.36 eV, where the mean ε₁ rises through zero and ε₂, with the free electrons' part, is 0.45.", "The mean ε₂ of the transitions between bands is already over 1 at 0.3 eV, the lowest energy that is looked at, so no onset is given. A clear window, in which it stays under 1 just above the plasmon, is looked for only where the plasmon lies under 5 eV.", "The absorption of a small sphere of it in water has no strong, clear peak between 0.5 and 5 eV, but rises to 72 μm² per μm³ by 5 eV. The sphere's plasmon needs ε₁ near −3.5 and a small ε₂."]}, "run_times": {"this_property": ["r²SCAN single point with independent-particle optics (12 atoms, 192 k-points, 96-point k-mesh for the optics, 239 bands, k·p interpolation between the k-points): 3.0 min on 4 vCPUs (Intel Xeon)."]}}